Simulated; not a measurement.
{"formula": "ZnBeTe2", "space_group": "Pna2_1", "property": "dielectric response", "method": {"name": "r²SCAN perturbation theory for the field, and r²SCAN+rVV10 finite displacements for the vibrations, at 0 K", "program": "dft", "known_error": "In our tests against measurements, in r²SCAN, electronic permittivities of main-group and closed-shell compounds were typically 4% too high (65 crystals), and static ones under 20 were 4% off (85, mostly measured at room temperature)."}, "notes": ["The indices and the reflectance, at normal incidence, hold well below the gap and above the vibrations, and the polarisability is by Clausius and Mossotti's relation. A single permittivity is a mean over directions, and the single index and the reflectance follow from the mean electronic permittivity. The principal indices are listed lowest first, and the birefringence is their spread.", "Tensors have x along a and y in the plane of a and b, and a Born tensor is that of the atom at its site's listed position, with a row for each direction of the field. An element's sites are numbered in the structure's order.", "The listed frequencies are harmonic, at Γ and transverse, with each degenerate set given once. Stability away from Γ wasn't calculated.", "The static permittivity is for a cell that keeps its shape, so it leaves out any part from a piezoelectric strain.", "The values leave out spin–orbit coupling.", "The remaining notes are on the crystal's structure and ground state.", "The gap in r²SCAN+rVV10 is typically 20 to 30% too narrow, by our tests.", "With spin–orbit coupling a gap in r²SCAN+rVV10 is usually too narrow, so it needn't be nearer the real one than the gap without."], "values": {"static_permittivity": 9.19, "electronic_permittivity": 7.3, "ionic_permittivity": 1.88, "refractive_index": 2.7, "principal_refractive_indices": [2.68, 2.701, 2.727], "birefringence": 0.047, "reflectance_below_the_gap": 0.211, "electronic_polarisability_Å3_per_formula_unit": 16.2, "static_permittivity_tensor": [[8.97, 0, 0], [0, 9.09, 0], [0, 0, 9.49]], "electronic_permittivity_tensor": [[7.18, 0, 0], [0, 7.3, 0], [0, 0, 7.43]], "born_charges_e": [{"site": "Zn", "mean": 1.9, "tensor": [[1.82, -0.04, 0.05], [0.07, 1.9, 0.06], [-0.02, -0.07, 1.99]]}, {"site": "Be", "mean": 1.45, "tensor": [[1.45, 0.05, -0.04], [-0.07, 1.38, -0.08], [0.02, 0.07, 1.52]]}, {"site": "Te1", "mean": -1.68, "tensor": [[-1.56, -0.04, 0], [-0.03, -1.65, -0.04], [-0.02, -0.07, -1.84]]}, {"site": "Te2", "mean": -1.67, "tensor": [[-1.71, 0.06, 0.02], [0.02, -1.63, 0.03], [0.02, 0.05, -1.66]]}], "infrared_active_frequencies_cm-1": [52, 52, 68, 77, 78, 88, 90, 99, 105, 111, 119, 135, 136, 145, 152, 178, 180, 182, 183, 184, 185, 185, 189, 189, 421, 425, 426, 433, 442, 445, 449, 461, 465], "permittivity_that_each_adds": [0.0, 0.0, 0.01, 0.0, 0.03, 0.01, 0.0, 0.08, 0.11, 0.04, 0.02, 0.0, 0.0, 0.0, 0.0, 0.03, 0.29, 0.02, 0.02, 0.23, 0.01, 0.27, 0.02, 0.03, 0.0, 0.02, 0.13, 0.09, 0.14, 0.1, 0.08, 0.09, 0.02], "other_optical_frequencies_cm-1": [52, 72, 85, 96, 119, 134, 180, 187, 188, 430, 435, 463], "highest_polar_longitudinal_frequency_cm-1": 474}, "structure": {"cell": {"a": 7.128, "b": 8.268, "c": 6.81}, "sites": [["Zn", "4a", 0.0863, 0.1241, 0], ["Be", "4a", 0.0787, 0.6257, 0.0017], ["Te", "4a", 0.071, 0.6132, 0.6414], ["Te", "4a", 0.0955, 0.1368, 0.6142]], "relaxed_in": "r²SCAN+rVV10", "starting_structure": "a calculated one from the Alexandria database"}, "ground_state": {"method": "r²SCAN+rVV10", "program": "dft", "energy_above_hull_meV_per_atom": 10, "magnetic_order": "none"}, "notes_on_the_results": {"notes": ["Of the 1.88 that the ions add to the mean permittivity, 0.29 comes from the vibration at 180 cm⁻¹ (kinetic energy 70% Zn and 30% Te), 0.27 from that at 185 cm⁻¹ (56% Zn and 44% Te) and 0.23 from that at 184 cm⁻¹ (60% Zn and 40% Te). The lowest vibration that adds 0.1 or more is at 105 cm⁻¹ (79% Te and 18% Zn), and adds 0.11. The polar vibrations' mean frequency, weighted by what each adds and taken over inverse squares, is 185 cm⁻¹. That leaves out those under 99 cm⁻¹, which together add only 0.05.", "The lowest optical vibration's kinetic energy is 71% Te and 27% Zn, and the highest one's 98% Be."]}, "run_times": {"this_property": ["r²SCAN+rVV10 finite-difference Γ-point phonons with their ground state (16 atoms, 36 k-points): 1.8 min on 16 vCPUs (AMD EPYC).", "r²SCAN DFPT permittivity and Born charges with their ground state (16 atoms, 36 k-points, 100-point k-mesh for the density and further k-points of its own for the field's response): 2.2 min on 16 vCPUs (Intel Xeon).", "Together these used 64 vCPU-minutes."]}}